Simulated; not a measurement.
{"material": "amorphous Zr₉₁Zn₉ oxide", "family": "optical oxide films and glasses", "design": {"base": "Zr", "second": "Zn", "second_percent": 9, "third": null, "third_percent": 0, "fourth": null, "fourth_percent": 0}, "nominal_atomic_percent": {"O": 65.64, "Zn": 3.09, "Zr": 31.27}, "method": "One cell of this glass, which learned potentials quenched from the melt and DFT then relaxed. One cell's values scatter about the glass's. Springs kept the hot anions from pairing. So fast a quench leaves more disorder than a real glass has, and the composition may really crystallise or unmix. VASP then calculated the cells in r²SCAN+rVV10 at one k-point, without spin. A cell counts as relaxed if no force is over 0.15 eV/Å. A learned potential proposes how the ions follow a strain or a field, and directions in which it slides are pinned. That can leave one cell's modulus a fifth too high. The moduli are Voigt's averages, an upper bound. Neighbours are counted within 1.32 times the cation's usual distance to its three nearest anions, and their means are over the cations. The mean bond length averages each kind of bond's median. The formation energy is from the elements' crystals and molecules, whose runs had their own cutoff and k-meshes, with no correction. The electrons' responses are plain r²SCAN's. The spectrum is of independent electrons on a finer mesh, with the empty bands raised by HSE06's shift. Tauc's line is fitted where α is 30,000 to 200,000 per cm, and no gap is given where it ends well below the cells' lowest transitions. The index is at 633 nm, from ε∞ in a finite field, with that spectrum's dispersion.", "check_against_measurements": {"summary": "Against measurements on dense films and bulk glasses of oxides and oxynitrides, this method's mean error, and its root-mean-square error in a change, were: density 1% low and 5% (45 cases); Young's modulus 18% low and 21% (29 cases); index 1% high and 3% (34 cases); dielectric constant κ 3% low and 37% (76 cases); Tauc gap 13% low and 23% (31 cases, and 1 with no value). Over amorphous materials of all sorts, they were 1% high and 2% for 50 bond lengths, and 1% high and 13% for 53 coordination numbers. No formation energy or thermal conductivity was compared.", "properties": {"density": {"bar": "met", "least_change_taken_as_resolved": "12%"}, "Young's modulus": {"bar": "missed, with an error in a change of 21% (23% among films), against a bar of 11% and 64% for predicting no change", "least_change_taken_as_resolved": "26%"}, "refractive index": {"bar": "missed, with an error in a change of 4.1% among films, against a bar of 3.5% and 19% for predicting no change", "least_change_taken_as_resolved": "7%"}, "dielectric constant κ": {"bar": "missed, with an error in a change of 37% (45% among films), against a bar of 15% and 90% for predicting no change", "least_change_taken_as_resolved": "57%"}, "Tauc gap": {"bar": "missed, with an error in a change of 23%, against a bar of 9% and 39% for predicting no change", "least_change_taken_as_resolved": "26%"}, "mean bond length": {"bar": "missed, with an error in a change of 2.7% among films, against a bar of 2% and 22% for predicting no change", "least_change_taken_as_resolved": "4%"}, "mean coordination number": {"bar": "missed, with an error in a change of 13% (15% among films), against a bar of 10% and 69% for predicting no change", "least_change_taken_as_resolved": "17%"}}}, "known_limit": "In the comparison with measurements, five of nine films with much La or Zr had a calculated κ of 1.6 to 1.8 times the measured one, though two of LaLuO₃ had a third too little. So a rise in κ that comes from adding either may not be real.", "atoms_in_the_cell": {"O": 65, "Zn": 3, "Zr": 31}, "density_g_per_cm3": 5.511, "youngs_modulus_gpa": 137.736, "mean_coordination": 6.353, "mean_bond_length_angstrom": 2.128, "formation_energy_ev_per_atom": -3.522, "bulk_modulus_gpa": 123.013, "shear_modulus_gpa": 52.436, "failures": [], "structure_from_the_learned_potential": {"cubic_cell_side_angstrom": 10.685, "positions_angstrom": {"O": [[1.163, 0.97, 8.689], [5.062, 2.785, 5.593], [9.664, 4.75, 2.365], [6.883, 9.382, 1.766], [5.959, 0.932, 2.768], [7.092, 10.189, 8.56], [0.024, 3.722, 7.638], [7.018, 1.553, 0.645], [4.168, 9.038, 7.361], [7.352, 1.647, 6.571], [4.951, 8.498, 3.307], [3.775, 3.127, 3.0], [10.414, 7.089, 1.221], [4.082, 3.495, 0.231], [8.779, 8.467, 3.687], [6.217, 7.236, 8.161], [0.528, 6.681, 9.403], [3.152, 6.365, 8.184], [2.862, 8.857, 1.704], [1.588, 4.229, 10.282], [5.371, 9.3, 10.368], [9.135, 1.637, 8.969], [4.343, 1.016, 0.619], [1.426, 1.527, 3.697], [2.23, 6.394, 1.136], [4.145, 5.704, 2.748], [1.231, 6.344, 3.66], [9.155, 9.199, 6.462], [2.437, 0.676, 6.19], [10.094, 0.541, 2.854], [2.582, 3.194, 8.123], [9.723, 9.679, 8.964], [8.982, 5.854, 4.486], [8.867, 10.34, 0.538], [0.809, 5.929, 6.574], [6.387, 5.9, 4.275], [5.222, 6.516, 10.572], [0.605, 9.713, 0.679], [1.115, 8.648, 7.231], [9.569, 2.182, 0.872], [8.846, 6.497, 7.219], [2.455, 3.287, 5.461], [7.728, 4.242, 6.26], [8.296, 7.456, 9.907], [9.073, 4.688, 10.303], [3.313, 6.033, 5.094], [6.877, 4.111, 1.004], [5.331, 5.101, 6.611], [7.027, 4.535, 8.867], [6.243, 2.227, 9.012], [3.743, 0.749, 8.753], [10.612, 3.519, 4.933], [1.536, 1.348, 0.676], [10.215, 0.9, 6.114], [6.153, 3.462, 3.445], [6.505, 8.148, 5.438], [3.417, 0.18, 3.053], [2.695, 8.8, 9.524], [7.565, 6.503, 1.944], [2.945, 8.522, 4.941], [7.955, 0.113, 4.258], [1.189, 3.885, 2.07], [8.386, 2.552, 3.334], [5.083, 0.388, 5.148], [0.606, 9.008, 3.586]], "Zn": [[1.587, 4.906, 4.897], [5.517, 0.442, 9.293], [2.377, 7.26, 6.433]], "Zr": [[6.898, 6.4, 6.495], [1.078, 2.246, 6.654], [10.498, 2.684, 2.996], [7.979, 2.904, 10.109], [6.893, 7.836, 3.314], [2.967, 4.545, 1.518], [3.369, 1.637, 4.528], [8.116, 0.623, 2.124], [10.112, 7.005, 3.177], [5.446, 2.588, 1.558], [10.68, 5.141, 0.603], [1.502, 10.527, 2.397], [6.701, 1.711, 4.637], [7.079, 5.881, 10.358], [9.818, 10.028, 4.685], [4.497, 7.661, 9.087], [2.435, 10.13, 7.865], [1.68, 5.0, 8.366], [6.21, 3.328, 7.339], [2.82, 2.088, 9.915], [4.701, 4.666, 4.619], [10.484, 0.686, 10.348], [8.651, 0.282, 7.498], [10.075, 7.941, 7.997], [4.76, 9.187, 5.432], [7.716, 4.708, 3.014], [3.004, 7.337, 3.244], [1.455, 8.001, 0.184], [7.546, 9.209, 10.273], [4.808, 10.014, 1.677], [9.662, 4.83, 6.233]]}}, "structure_relaxed_by_dft": {"cubic_cell_side_angstrom": 10.698, "positions_angstrom": {"O": [[1.151, 0.976, 8.708], [5.071, 2.787, 5.601], [9.686, 4.763, 2.399], [6.89, 9.399, 1.772], [5.967, 0.928, 2.772], [7.092, 10.266, 8.627], [0.023, 3.714, 7.658], [7.049, 1.557, 0.652], [4.14, 9.07, 7.343], [7.327, 1.629, 6.602], [4.933, 8.5, 3.28], [3.774, 3.105, 2.977], [10.443, 7.085, 1.226], [4.099, 3.502, 0.241], [8.778, 8.482, 3.691], [6.207, 7.342, 8.037], [0.538, 6.675, 9.416], [3.169, 6.366, 8.207], [2.845, 8.866, 1.7], [1.609, 4.211, 10.314], [5.372, 9.299, 10.389], [9.144, 1.641, 8.986], [4.382, 1.018, 0.599], [1.409, 1.502, 3.74], [2.231, 6.39, 1.151], [4.137, 5.7, 2.771], [1.209, 6.363, 3.674], [9.132, 9.205, 6.483], [2.452, 0.699, 6.213], [10.106, 0.533, 2.852], [2.581, 3.199, 8.136], [9.712, 9.704, 8.976], [8.984, 5.868, 4.522], [8.877, 10.365, 0.544], [0.823, 5.905, 6.58], [6.398, 5.909, 4.263], [5.304, 6.52, 10.521], [0.601, 9.71, 0.661], [1.087, 8.654, 7.263], [9.619, 2.207, 0.865], [8.861, 6.491, 7.227], [2.477, 3.306, 5.453], [7.744, 4.209, 6.222], [8.314, 7.479, 9.87], [9.109, 4.691, 10.346], [3.324, 6.064, 5.114], [6.907, 4.114, 1.024], [5.372, 5.116, 6.608], [7.103, 4.558, 8.863], [6.226, 2.289, 9.073], [3.728, 0.747, 8.778], [10.623, 3.507, 4.945], [1.551, 1.326, 0.693], [10.231, 0.89, 6.144], [6.147, 3.467, 3.454], [6.507, 8.179, 5.381], [3.413, 0.196, 3.029], [2.707, 8.796, 9.526], [7.623, 6.508, 1.949], [2.928, 8.541, 4.933], [7.974, 0.128, 4.284], [1.194, 3.879, 2.101], [8.389, 2.558, 3.321], [5.09, 0.385, 5.118], [0.586, 9.017, 3.593]], "Zn": [[1.584, 4.914, 4.893], [5.507, 0.49, 9.37], [2.346, 7.284, 6.437]], "Zr": [[6.934, 6.429, 6.441], [1.077, 2.247, 6.646], [10.512, 2.676, 3.005], [8.019, 2.904, 10.127], [6.891, 7.853, 3.29], [2.974, 4.53, 1.534], [3.369, 1.635, 4.527], [8.119, 0.616, 2.14], [10.096, 7.008, 3.176], [5.466, 2.593, 1.556], [0.022, 5.126, 0.636], [1.488, 10.532, 2.389], [6.706, 1.717, 4.644], [7.159, 5.865, 10.399], [9.826, 10.03, 4.7], [4.529, 7.685, 9.057], [2.418, 10.144, 7.889], [1.687, 5.01, 8.382], [6.221, 3.338, 7.359], [2.819, 2.097, 9.935], [4.694, 4.672, 4.641], [10.496, 0.679, 10.361], [8.645, 0.282, 7.512], [10.049, 7.945, 8.033], [4.753, 9.201, 5.428], [7.727, 4.697, 3.039], [2.995, 7.344, 3.247], [1.469, 7.997, 0.181], [7.549, 9.229, 10.295], [4.796, 10.028, 1.68], [9.666, 4.808, 6.256]]}}, "run_times": ["melt and quench on the learned potential PET-MAD-S 1.6 (with VASP's single points, to correct its pressure), 6 runs (99 atoms): 5,848 to 8,076 s each on 4 vCPUs (AMD EPYC).", "r²SCAN+rVV10 relaxation in VASP, 6 runs (99 atoms): 771 to 1,476 s each on 16 vCPUs (AMD EPYC, Intel Xeon).", "r²SCAN response to a field in VASP, 4 runs (99 atoms): 1,077 to 1,528 s each on 16 vCPUs (AMD EPYC, Intel Xeon).", "r²SCAN+rVV10 force constants in VASP, 4 runs (99 atoms): 791 to 1,233 s each on 16 vCPUs (AMD EPYC, Intel Xeon).", "r²SCAN+rVV10 elastic constants in VASP, 6 runs (99 atoms): 1,089 to 2,012 s each on 16 vCPUs (AMD EPYC, Intel Xeon).", "HSE06 levels in VASP, 4 runs (99 atoms): 170 to 294 s each on 16 vCPUs (AMD EPYC, Intel Xeon).", "r²SCAN optical spectrum in VASP, 4 runs (99 atoms): 529 to 1,361 s each on 16 vCPUs (AMD EPYC, Intel Xeon)."]}